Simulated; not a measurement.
{"formula": "CuMnOsO6", "space_group": "P-31c", "property": "relaxed structure and formation energy", "method": {"name": "r²SCAN+U (U = 1.7 eV on Mn)", "program": "dft", "known_error": "On oxides and halides with a U in our tests, it missed measured formation enthalpies by 0.03 eV per atom and volumes by 1% on average. Its competing phases and elements may have used any of our builds. Put on one zero, their energies agreed within 0.13 meV per atom in nine of ten, but about one magnetic run in fifty ended in another state."}, "notes": ["A learned potential took the relaxation's first steps, and DFT finished it. No distortion of lower symmetry was looked for, except any that an order of spins or orbitals brings, so the crystal may be unstable against one.", "The values with spin–orbit coupling rest on a further run, with no atom moved and the spins started along c. All the others leave it out.", "The hull is built from a list of measured and predicted phases of these elements, in the same method. Most of those were relaxed by a learned potential and then loosely by DFT, which in a few left the potential's cell as it was.", "The energies of the metals with a U, and of O₂, F₂ and Cl₂, each have a shift that is fitted to measured formation enthalpies.", "The states at the Fermi level are averaged over about 0.1 eV.", "The formation energy is relative to fcc Cu, Mn's fitted energy, hcp Os and O₂'s fitted energy.", "Our list of phases has no other structure of this formula, so none was compared.", "r²SCAN binds monovalent Cu in oxides too weakly against divalent Cu and the metal, by about 0.1 eV for each Cu atom in our test against measurement. So it makes Cu₂O unstable against CuO and Cu, though the real one is stable.", "The magnetic orders were compared without spin–orbit coupling, which is strong on Os, and can change which is lowest.", "r²SCAN+U can choose the wrong magnetic order, or give one to a crystal that really has none."], "caution": "Some of these results are doubtful; see the notes after them.", "structure": {"cell": {"a": 4.932, "c": 8.71}, "sites": [["Cu", "2b", 0, 0, 0], ["Mn", "2c", "1/3", "2/3", 0.25], ["Os", "2d", "2/3", "1/3", 0.25], ["O", "12i", -0.0007, 0.353, 0.6309]], "relaxed_in": "r²SCAN+U (U = 1.7 eV on Mn)", "before_relaxation": {"source": "a calculated one from the Alexandria database", "space_group": "P-31c", "cell": {"a": 5.021, "c": 8.857}, "sites": [["Cu", "2b", 0, 0, 0], ["Mn", "2c", "1/3", "2/3", 0.25], ["Os", "2d", "2/3", "1/3", 0.25], ["O", "12i", 0.0052, 0.3568, 0.6307]]}}, "values": {"formation_energy_eV_per_atom": -1.264, "energy_above_hull_meV_per_atom": 70, "band_gap_eV": 0.0, "states_at_fermi_level_per_eV_per_atom": 0.35, "unenhanced_sommerfeld_coefficient_mJ_per_K2_per_mol_of_atoms": 0.82, "density_g_per_cm3": 7.33, "volume_Å3_per_atom": 10.19, "magnetic_order": "ferrimagnetic", "kind_of_order_is_decided_in_this_method": true, "net_moment_μB_per_formula_unit": 4.0, "formation_energy_with_spin_orbit_eV_per_atom": -1.267, "band_gap_with_spin_orbit_eV": 0.0, "states_at_fermi_level_with_spin_orbit_per_eV_per_atom": 0.37, "dimensions_of_bonding": 3, "is_polar": false, "nearest_neighbours_Å": {"Mn–O": 1.9, "Os–O": 1.91, "Cu–O": 2.08}, "neighbours": {"Cu": "6 O at 2.08 Å [CuO₆ octahedron]", "Mn": "6 O at 1.90 Å [MnO₆ octahedron, angles 83 to 93°]", "Os": "6 O at 1.91 Å [OsO₆ octahedron, angles 83 to 93°]", "O": "1 Mn at 1.90 Å, 1 Os at 1.91 Å and 1 Cu at 2.08 Å"}, "shortest_distances_of_other_pairs_Å": {"Mn–Os": 2.85, "Cu–Mn": 3.58, "Cu–Os": 3.58}, "lowest_mixture_of_other_formulas": [{"formula": "Mn3OsO8", "space_group": "Immm", "share_of_atoms": 0.444, "formation_energy_eV_per_atom": -1.706, "structure_is_from": "our own calculations"}, {"formula": "OsO4", "space_group": "C2/c", "share_of_atoms": 0.247, "formation_energy_eV_per_atom": -1.141, "structure_is_from": "the Materials Project"}, {"formula": "CuO", "space_group": "C2/c", "share_of_atoms": 0.198, "formation_energy_eV_per_atom": -0.845, "structure_is_from": "the Materials Project"}, {"formula": "CuOs2O6", "space_group": "P4_2/mnm", "share_of_atoms": 0.111, "formation_energy_eV_per_atom": -1.149, "structure_is_by_analogy": true}], "energy_above_that_mixture_meV_per_atom": 70}, "notes_on_the_results": {"notes": ["Through its 6 O, Cu shares corners with 6 Mn and 6 Os. Through its 6 O, Mn shares edges with 3 Os, and corners with 6 Cu. Through its 6 O, Os shares edges with 3 Mn, and corners with 6 Cu.", "The Os ions lie on a symmetry axis and, by a rough count from the net moment, may have their d level partly filled. Uniform strains that split it led to no clearly lower state, but no run started from a Jahn–Teller distortion that alternates from ion to ion. So r²SCAN+U could have missed a gap that needs such a distortion, or an order of the orbitals or charges.", "Occupations of the d shells' natural orbitals, out of 1 for each spin, with U = 1.7 eV on Mn: Mn, majority 0.99 × 3, 0.53 × 2 and minority 0.30 × 2, 0.12 × 3.", "The electrons with a U may settle in several states, and this is the lowest that a search found in this cell.", "The crystal comes out as a metal with its U, which suits insulators: a U favours moments, and an order of charges or orbitals that would open a gap can be missed."]}, "run_times": {"relaxation_and_ground_state": ["The learned potential PET-OMat, first guess at the structure, which DFT may not use (18 atoms): 8 s on 4 vCPUs (Intel Xeon).", "r²SCAN+U single point, 2 runs (18 atoms, spin-polarised): 25 s (75 k-points) and 42 s (196 k-points, light settings) on 4 vCPUs (AMD EPYC).", "r²SCAN+U single point, 2 runs (36 atoms, 96 k-points, spin-polarised, light settings): 83 s to 3.0 min each on 16 vCPUs (Intel Xeon).", "r²SCAN+U single point (72 atoms, 48 k-points, spin-polarised, light settings): 10 min on 32 vCPUs (Intel Xeon).", "r²SCAN+U search for the lowest filling of the orbitals, 2 runs (18 atoms, 18 k-points, spin-polarised, light settings): 13 to 14 s each on 4 vCPUs.", "r²SCAN+U single point, 17 runs (18 atoms): from 8 s (48 k-points, spin-polarised, light settings) to 50 s (75 k-points, spin-polarised) on 4 vCPUs, summing to 6.8 min.", "r²SCAN+U single point, 13 runs (spin-polarised): from 14 s (18 atoms, 144 k-points, light settings) to 83 s (36 atoms, 96 k-points, light settings) on 16 vCPUs, summing to 8.6 min.", "r²SCAN+U relaxation, 4 runs (spin-polarised): from 27 s (18 atoms, 320 k-points, 5 steps) to 5.9 min (72 atoms, 54 k-points, 11 steps) on 16 vCPUs (Intel Xeon), summing to 7.5 min.", "r²SCAN+U single point, with its SCF unconverged (72 atoms, 48 k-points, spin-polarised, light settings): 13 min on 16 vCPUs (Intel Xeon).", "r²SCAN+U single point with band energies, 2 runs (18 atoms, 600 k-points, spin-polarised): 29 s (bands at 12 k-points) and 53 s (bands at 151 k-points) on 16 vCPUs (Intel Xeon).", "r²SCAN+U single point with density of states (18 atoms, 144 k-points, 1,152-point k-mesh for the density of states, spin-polarised): 18 s on 16 vCPUs (Intel Xeon).", "r²SCAN+U+SOC single point with density of states (18 atoms, 144 k-points, 1,152-point k-mesh for the density of states): 77 s on 16 vCPUs (Intel Xeon).", "Together these used 16 vCPU-hours."]}}